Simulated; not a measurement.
{"property": "core-level binding energies and their shifts (XPS)", "surface": "bare cubic TaN(100), distorted", "species": "InMe3 (trimethylindium), adsorbed whole. Its In is bonded to 1 N of the surface; 2 of its C are each bonded to 1 Ta of the surface; 2 of its H are each bonded to 1 Ta of the surface.", "series": ["Core levels after adsorption of the compounds MMe3 on bare cubic TaN(100), distorted, changing the central atom M", "Core levels after adsorption of InMe3 on the bare (100) faces of cubic nitrides and carbides, changing the compound"], "slab": "The slab was cut from the bulk crystal, with 3 atomic layers. The lowest is held at the bulk's places. The best arrangements from annealing with the learned potential PET-MAD-S were at most 0.01 eV lower in DFT. Here its cell has 48 Ta, 48 N, In, 3 C and 9 H in all, on 1.54 nm², which makes 0.65 of the added species per nm². Real cubic TaN has vacancies. This perfect, thin slab distorts, which lifts one top N in four and lowers the energy by about 0.17 eV for each top Ta. That pattern is this cell's, not a measured one, and an adsorbate can change it. The clean face is metastable, as a rearranged form of a slab of 64 atoms lies about 0.9 eV lower in r²SCAN+rVV10.", "definition": "A binding energy is the energy that takes one electron out of that atom's core shell, with the other electrons relaxed and the nuclei held, as in the main line of an X-ray photoelectron spectrum (XPS). It counts from the Fermi level. For a shift from a gas, the clean face's work function is added. A shift is this line less the other, so that a positive one is a higher binding energy. Its initial-state part is the change in the depth of the shell's Kohn–Sham level without a hole, and its final-state part is the rest, which is negative where the hole is better screened. Satellites, multiplets and vibrations are left out.", "method": "Plane-wave PAW DFT in VASP 6.6.1, in r²SCAN, RPBE and PBEsol, all on that one structure, with a cutoff of 450 eV, real-space projectors, Gaussian smearing of 0.15 eV, a Γ-centred 3×3 mesh, and the Coulomb kernel cut off across the vacuum. The PAW files are Ta_pv, N_GW, In_d, C and H. Each energy is the difference of two self-consistent total energies, with and without the hole (ΔSCF). The hole is spherical and has no spin, and the rest of the core is frozen. The runs have no spin. The electron goes to the Fermi level. Our own classical correction, for a charge and its mirror image with the calculated dipole, takes out the repulsion of the hole's periodic images. Charges are Bader's, from critic2, and count the hole's own. They're only a rough guide to a shift, since a hole makes its atom's basin swell, and the border between two atoms of one element moves easily. So a species' gain of Bader electrons overstates what the hole draws from the slab, most of all where its atom is bonded to the surface. A bond here is a distance within about 0.4 Å of the sum of two covalent radii.", "scale": "The calculation gives only differences, so each functional is made to match one measured line of each element, which no shift depends on: In 3d5/2 at 443.9 eV from the Fermi level in indium (as given by the X-Ray Data Booklet); C 1s at 290.84 eV in CH4 gas (as given by Wang and Chong, 2025); Ta 4f7/2 at 21.6 eV from the Fermi level in tantalum (as given by the X-Ray Data Booklet); N 1s at 405.52 eV in NH3 gas (as given by Jana and Herbert, 2023).", "known_errors": "Our lab check was on faces of metals, clean and with atoms or small molecules. r²SCAN missed 19 measured shifts of the substrate's own top atoms by 0.07 eV on average, or 20% of their mean size (RPBE by 0.06 eV and PBEsol by 0.06 eV), and by 0.1 at most, and had the right sign in 15 of the 15 of 0.2 eV or more. It missed 34 binding energies by 0.20 eV on average, or 0.05% (RPBE by 0.26 eV and PBEsol by 0.27 eV), and by 0.7 at most. In a change of those from one species or surface to another it missed by 0.29 eV, or 23% of the changes' mean size. That met our own marks. It had no case like this one, with such a species on this sort of substrate, so these values' errors may be larger. The scale of In and Ta is set in a metallic crystal, and carries over to other materials less well. On such scales r²SCAN's binding energies of gases were off from measurements by -0.1 to +0.1 eV for Sn, -1.2 to -0.3 eV for Ti, -1.1 to -0.3 eV for Cr, +0.3 to +0.4 eV for Fe and +0.2 to +0.9 eV for Co (at most 0.3%), and no other element was tested. A distance between such a line and another element's has that error too, and shifts between like compounds should be surer. On the molecules by which we chose the PAW files, r²SCAN's shifts differed on average from those of all-electron PySCF, whose whole core relaxes, by 0.04 eV for In (2%; 3 molecules; 0.08 eV in the final-state part alone), 0.05 eV for C (1%; 10 molecules; 0.03 eV in the final-state part alone), 0.19 eV for Ta (6%; 3 molecules; 0.07 eV in the final-state part alone) and 0.04 eV for N (1%; 8 molecules; 0.02 eV in the final-state part alone). In tests on Al, Cu or Ru, a line moved by 0.02 eV on average and 0.07 at most with the holes twice as far apart, at the same coverage (6 holes, in PBEsol); by 0.01 eV on average and 0.02 at most with a finer k-mesh (6 holes, in PBEsol); by 0.04 eV on average and 0.14 at most with a cutoff of 600 eV and exact projectors (6 holes, in r²SCAN). At the top of a tall species the holes' distance moved one by 0.11 eV. No thicker slab of a metal was tested. No shift of a surface species from a free molecule was checked against measurements, and such a one also has the error of the face's vacuum level. The lines are for this coverage, and include the field of the species in the other cells. In three PBEsol tests outside metals, a quarter of the coverage moved a line by 0.14 to 0.37 eV, or 14 to 27% of the species' change to the vacuum level. A line also depends on its structure: bonds 0.02 Å shorter moved one molecule's Hf 4f by 0.22 eV.", "substrate": {"about": "Its own lines are of a hole in a supercell of 128 atoms of the bulk crystal, at the slab's calculated lattice. The scales' crystals have lattices of their own, so even a pure metal's line can differ a little from the one that sets its scale.", "doubt": "Ta's levels in the clean slab's middle lie 0.8 eV higher than the bulk's, from the Fermi level in r²SCAN. So the slab is probably too thin, or too distorted, and its lines and shifts may be off by as much.", "binding_energy_eV": {"Ta 4f7/2": {"r²SCAN": 24.02, "RPBE": 23.92, "PBEsol": 23.89}, "N 1s": {"r²SCAN": 398.42, "RPBE": 398.45, "PBEsol": 398.64}}, "clean_face's_work_function_eV": {"r²SCAN": 3.28, "RPBE": 3.18, "PBEsol": 3.49}, "work_function_with_the_species_in_r²SCAN_eV": 3.07}, "lines": [{"line": "In 3d5/2", "atom": "In1", "which_is": "In in InMe3, bonded to 3 C, and to N of the surface", "atoms_like_it_with_itself": 1, "bond_lengths_ang": {"C": [2.17, 2.23, 2.23], "surface N": [2.27]}, "height_over_the_clean_face's_outermost_heavy_atom_ang": 1.7, "binding_energy_eV": {"r²SCAN": 445.18, "RPBE": 445.07, "PBEsol": 445.0}, "shifts": [{"from": "free InMe3's In bonded to 3 C", "eV": {"r²SCAN": -2.03, "RPBE": -2.15, "PBEsol": -2.02}, "initial-state_part_in_r²SCAN_eV": 0.33, "final-state_part_in_r²SCAN_eV": -2.36}], "in_r²SCAN": {"bader_charge_without_and_with_the_hole_e": [1.25, 1.55], "species'_gain_of_bader_electrons_with_the_hole": 0.51, "correction_for_the_hole's_images_already_included_eV": -0.02}}, {"line": "C 1s", "atom": "C2", "which_is": "C in InMe3, bonded to 3 H and In, and to Ta of the surface", "atoms_like_it_with_itself": 2, "bond_lengths_ang": {"H": [1.09, 1.1, 1.1], "In": [2.23], "surface Ta": [2.67]}, "height_over_the_clean_face's_outermost_heavy_atom_ang": 2.0, "binding_energy_eV": {"r²SCAN": 284.65, "RPBE": 284.61, "PBEsol": 284.6}, "shifts": [{"from": "free InMe3's C bonded to 3 H and In", "eV": {"r²SCAN": -1.42, "RPBE": -1.54, "PBEsol": -1.38}, "initial-state_part_in_r²SCAN_eV": 0.79, "final-state_part_in_r²SCAN_eV": -2.21}], "in_r²SCAN": {"bader_charge_without_and_with_the_hole_e": [-0.51, -1.24], "species'_gain_of_bader_electrons_with_the_hole": 0.42, "correction_for_the_hole's_images_already_included_eV": -0.02}}, {"line": "C 1s", "atom": "C3", "which_is": "C in InMe3, bonded to 3 H and In", "atoms_like_it_with_itself": 1, "bond_lengths_ang": {"H": [1.09, 1.09, 1.09], "In": [2.17]}, "height_over_the_clean_face's_outermost_heavy_atom_ang": 2.7, "binding_energy_eV": {"r²SCAN": 284.47, "RPBE": 284.4, "PBEsol": 284.37}, "shifts": [{"from": "free InMe3's C bonded to 3 H and In", "eV": {"r²SCAN": -1.61, "RPBE": -1.75, "PBEsol": -1.62}, "initial-state_part_in_r²SCAN_eV": 0.53, "final-state_part_in_r²SCAN_eV": -2.14}], "in_r²SCAN": {"bader_charge_without_and_with_the_hole_e": [-0.4, -1.25], "species'_gain_of_bader_electrons_with_the_hole": 0.48, "correction_for_the_hole's_images_already_included_eV": -0.03}}, {"line": "Ta 4f7/2", "atom": "Ta4", "which_is": "surface Ta bonded to 5 N and H, and to C of the species", "atoms_like_it_with_itself": 2, "bond_lengths_ang": {"N": [2.18, 2.18, 2.2, 2.24, 2.35], "H": [2.27], "species C": [2.67]}, "height_over_the_clean_face's_outermost_heavy_atom_ang": -0.7, "binding_energy_eV": {"r²SCAN": 23.97, "RPBE": 23.84, "PBEsol": 23.82}, "shifts": [{"from": "the substrate's own line", "eV": {"r²SCAN": -0.05, "RPBE": -0.08, "PBEsol": -0.08}, "initial-state_part_in_r²SCAN_eV": -0.12, "final-state_part_in_r²SCAN_eV": 0.07}], "in_r²SCAN": {"bader_charge_without_and_with_the_hole_e": [1.84, 1.34], "correction_for_the_hole's_images_already_included_eV": 0.0}}, {"line": "N 1s", "atom": "N5", "which_is": "surface N bonded to 5 Ta, and to In of the species", "atoms_like_it_with_itself": 1, "bond_lengths_ang": {"Ta": [2.19, 2.35, 2.35, 2.38, 2.38], "species In": [2.27]}, "height_over_the_clean_face's_outermost_heavy_atom_ang": -0.6, "binding_energy_eV": {"r²SCAN": 397.57, "RPBE": 397.62, "PBEsol": 397.83}, "shifts": [{"from": "the substrate's own line", "eV": {"r²SCAN": -0.85, "RPBE": -0.83, "PBEsol": -0.81}, "initial-state_part_in_r²SCAN_eV": -0.77, "final-state_part_in_r²SCAN_eV": -0.08}], "in_r²SCAN": {"bader_charge_without_and_with_the_hole_e": [-1.77, -1.47], "correction_for_the_hole's_images_already_included_eV": 0.0}}], "agreement_of_the_functionals": {"shifts_whose_sign_they_agree_on": 4, "shifts_whose_sign_they_disagree_on": 0, "other_shifts_within_0.1_eV_of_zero_in_one_or_more": 1, "their_mean_span": "0.10 eV, or 9% of the shifts' mean size"}, "clean_face's_top_atoms'_binding_energies_in_r²SCAN_eV": ["N bonded to 5 Ta, 0.0 Å deep: 397.65", "Ta bonded to 5 N, 0.7 Å deep: 23.85", "N bonded to 5 Ta, 0.6 Å deep: 397.33"], "structure": {"about": "In Å, with z along the outward normal. The atoms with lines are numbered, and the rest of the species and the slab's nearest atoms follow.", "cell_ang": [[12.409, 0.0, 0.0], [0.0, 12.409, 0.0], [0.0, 0.0, 19.0]], "atoms": ["In1 0.00 0.00 0.00", "C2 1.23 -1.84 0.30", "C3 -1.91 0.01 1.04", "Ta4 1.45 -1.61 -2.35", "N5 -0.25 0.00 -2.26", "H -1.71 0.00 2.11", "H -2.50 -0.87 0.78", "H -2.49 0.90 0.80", "C 1.25 1.82 0.31", "H 0.56 2.60 0.65", "H 2.02 2.35 -0.28", "H 1.83 1.45 1.16", "H 1.79 -1.48 1.17", "H 0.54 -2.62 0.61", "H 2.02 -2.34 -0.28", "N 2.87 0.00 -1.96", "N 2.99 -3.13 -2.08", "Ta -0.38 0.00 -4.44", "N 1.37 -1.34 -4.53", "N 2.99 3.14 -2.08", "N -0.18 -3.13 -2.24", "Ta 1.46 1.61 -2.35", "Ta -1.92 -1.68 -2.39", "Ta -1.92 1.68 -2.39", "Ta 2.75 -3.10 -4.39", "Ta 0.02 -3.06 -4.45", "Ta 4.40 -1.45 -2.39", "Ta 3.03 0.00 -4.33", "N -0.18 3.14 -2.23", "N -3.32 0.00 -2.12", "N 1.37 1.34 -4.53", "Ta 1.48 -4.75 -2.40", "N -1.70 -1.72 -4.51", "N -1.70 1.72 -4.51", "Ta 1.48 -7.65 -2.40", "Ta 4.40 1.45 -2.39", "N -3.30 3.12 -1.65", "N -3.30 -3.12 -1.65"]}, "run_times": ["the ground state of a slab in VASP, in PBEsol and then RPBE and then r²SCAN (109 atoms): 2,405 s on 16 vCPUs (AMD EPYC).", "a core hole of a slab in VASP, in PBEsol and then RPBE and then r²SCAN, 5 runs (109 atoms): 2,368 to 3,754 s each on 16 vCPUs (AMD EPYC, Intel Xeon)."]}